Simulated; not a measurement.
{"formula": "RuTe2", "space_group": "Pa-3", "property": "lattice thermal conductivity", "of": {"temperature_K": 300}, "method": {"name": "the phonons' Boltzmann equation with three-phonon, four-phonon and isotope scattering, and wave-like tunnelling between branches, on forces from r²SCAN", "program": "The DFT code, phono3py 4.13 and FourPhonon 1.3, with our own scripts for the force constants", "known_error": "In our test of r²SCAN near 300 K on 44 crystals that are bonded in three dimensions, it lay typically 13% above single crystals' measured values and 50% above polycrystals', and one in ten was off by a factor of 2."}, "notes": ["The conductivity is a mean over directions, for the perfect lattice as it is at 0 K, whether or not that survives to this temperature.", "The force constants were fitted to the forces in 62 randomly displaced supercells, with Born charges found by perturbation theory with r²SCAN.", "The strongest bonds set the cubic forces' share, which says little of a loosely held atom.", "The carriers' medians are weighted by the heat that each mode carries, and that of the free path needn't be the product of the other two. These medians follow whichever modes still carry the heat, so more scattering can raise them.", "Branches are counted from the lowest at each wavevector.", "The phonons' mesh has 729 wavevectors, and a listed mode's share of the heat is that of all its equivalent wavevectors together. The modes nearest Γ also stand for the longer waves that the mesh misses, so their shares, and those of the lowest frequencies, depend on the mesh.", "Tunnelling between branches is in the conductivity, and is left out of the shares of the heat and of the medians.", "The grains' walls are taken to scatter every phonon.", "Wavevectors q are in the reciprocal axes of the conventional cell.", "The values leave out spin–orbit coupling.", "The remaining notes are on the crystal's structure and ground state.", "A real form can lie above another if it is made at high pressure or temperature. DFT can also misrank two forms, as r²SCAN puts rutile above anatase, and hcp Co above bcc."], "caution": "The crystal's structure or ground state is in some doubt; see the notes after the results.", "structure": {"cell": {"a": 6.442}, "sites": [["Ru", "4a", 0, 0, 0], ["Te", "8c", 0.3734, 0.3734, 0.3734]], "relaxed_in": "r²SCAN", "starting_structure": "a measured one from the Crystallography Open Database"}, "values": {"conductivity_W_per_m_K": 17, "isotopically_pure_conductivity_W_per_m_K": 19, "conductivity_in_100_nm_grains_W_per_m_K": 9.8, "frequency_below_which_heat_is_carried_in_100_nm_grains_cm-1": {"50%": 96, "90%": 169}, "percent_of_heat_by_the_lowest_three_branches_in_100_nm_grains": 47, "lattice_thermal_diffusivity_mm2_per_s": 9.6, "isochoric_heat_capacity_MJ_per_m3_K": 1.76, "heat_carriers": {"median_free_path_nm": 59, "median_speed_km_per_s": 2.5, "median_lifetime_ps": 24, "percent_of_heat_capacity_that_carries_half_the_heat": 3.5}, "frequency_below_which_heat_is_carried_cm-1": {"50%": 77, "90%": 157}, "percent_of_heat_by_frequency_cm-1": {"0 to 20": 4, "20 to 40": 12, "40 to 60": 19, "60 to 80": 19, "80 to 100": 13, "100 to 120": 7, "120 to 140": 9, "140 to 160": 9, "160 to 180": 6, "over 180": 3}, "percent_of_heat_by_branch": {"1": 23, "2": 21, "3": 18, "4": 4, "5": 3, "6": 1, "7 to 36": 29}, "modes_that_carry_the_most_heat": [{"branch": 3, "at": "q = (1/9, 1/9, 0)", "equivalent_wavevectors": 12, "frequency_cm-1": 41, "speed_km_per_s": 4.9, "lifetime_ps": 70, "percent_of_heat": 4.0}, {"branch": 3, "at": "q = (1/9, 0, 0)", "equivalent_wavevectors": 6, "frequency_cm-1": 31, "speed_km_per_s": 5.3, "lifetime_ps": 78, "percent_of_heat": 3.1}, {"branch": 1, "at": "q = (1/9, 1/9, 0)", "equivalent_wavevectors": 12, "frequency_cm-1": 23, "speed_km_per_s": 2.9, "lifetime_ps": 110, "percent_of_heat": 2.2}, {"branch": 1, "at": "q = (1/9, 0, 0)", "equivalent_wavevectors": 6, "frequency_cm-1": 16, "speed_km_per_s": 2.8, "lifetime_ps": 190, "percent_of_heat": 2.2}, {"branch": 2, "at": "q = (1/9, 0, 0)", "equivalent_wavevectors": 6, "frequency_cm-1": 16, "speed_km_per_s": 2.9, "lifetime_ps": 180, "percent_of_heat": 2.1}, {"branch": 3, "at": "q = (2/9, 1/9, 1/9)", "equivalent_wavevectors": 24, "frequency_cm-1": 69, "speed_km_per_s": 4.5, "lifetime_ps": 24, "percent_of_heat": 1.8}, {"branch": 3, "at": "q = (1/9, 1/9, 1/9)", "equivalent_wavevectors": 8, "frequency_cm-1": 48, "speed_km_per_s": 4.7, "lifetime_ps": 50, "percent_of_heat": 1.6}, {"branch": 2, "at": "q = (1/9, 1/9, 0)", "equivalent_wavevectors": 12, "frequency_cm-1": 28, "speed_km_per_s": 3.4, "lifetime_ps": 58, "percent_of_heat": 1.6}], "heat_capacity_weighted_anharmonic_linewidth_percent_of_frequency": 0.21, "cubic_forces_at_classical_thermal_displacements_percent_of_harmonic": 12, "four_phonon_percent_of_heat_carrying_phonons_scattering": 5, "tunnelling_percent_of_conductivity": 2}, "ground_state": {"method": "r²SCAN", "program": "dft", "energy_above_hull_meV_per_atom": 11, "magnetic_order": "none"}, "notes_on_the_results": {"notes": ["The conductivity would be 7% higher without four-phonon scattering, and 3% lower in the relaxation-time approximation.", "Our own correction for the longest sound waves, which phono3py's mesh samples poorly, gives 7% of the conductivity.", "Tunnelling isn't calculated again for the mean values without four-phonon scattering, with one isotope of each element and in grains, but is held at 0.33 W/(m K).", "By the fitted force constants, the lowest optical mode at Γ is 104 cm⁻¹, with 81% of its kinetic energy on Te and 19% on Ru; and the lowest mode of the waves that double the cell, at X, is 68 cm⁻¹, moving the atoms mostly across the wavevector, with 76% of its kinetic energy on Te and 24% on Ru.", "A separate calculation of its harmonic spectrum, by frozen waves, found no imaginary mode at its own wavevectors.", "The remaining notes are on the crystal's structure and ground state.", "The crystal lies 11 meV per atom above another structure of this formula, a measured one (COD 1528256) in space group Pnnm.", "In r²SCAN, a gap as narrow as this crystal's is often half the real one, or less."]}, "run_times": {"this_property": ["Drawing of randomly displaced supercells: 1 s on 4 vCPUs (AMD EPYC).", "r²SCAN single point, 11 runs: from 4 s (60 atoms, 16 k-points) to 5 s (60 atoms, 18 k-points) on one H100 GPU, summing to 44 s.", "r²SCAN single point, 16 runs: from 16 s (36 atoms, 24 k-points) to 95 s (60 atoms, 36 k-points) on 16 vCPUs, summing to 13 min.", "r²SCAN single point, 39 runs: from 47 s (36 atoms, 24 k-points) to 4.8 min (60 atoms, 18 k-points) on 4 vCPUs, summing to 92 min.", "r²SCAN DFPT permittivity and Born charges with their ground state (12 atoms, 128 k-points, further k-points of its own for the field's response): 1.9 min on 4 vCPUs (Intel Xeon 6975P-C).", "phono3py and FourPhonon, phonon Boltzmann transport with three-phonon scattering and randomly sampled four-phonon processes, after a fit of force constants to given forces (12 atoms, 729 three-phonon q-points): 1.9 min on 16 vCPUs (AMD EPYC).", "Together these used 10 vCPU-hours and 44 s of an H100."]}}